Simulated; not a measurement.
{"formula": "La8GeP5", "space_group": "I-4", "property": "orbital make-up of the electronic states", "method": {"name": "r²SCAN+rVV10, with Löwdin's projections of the states", "program": "our DFT code", "known_error": "In our tests on 61 crystals, our DFT code and VASP agreed within 0.05 eV on a centre and 1 point on a share nine times in ten, but another choice of orbitals often changes a share by 10 to 60% of itself, and typically moves a centre by 0.1 eV, or by 0.3 for an early metal's d and 0.7 for a metal's p."}, "notes": ["Our DFT code projects the states on free atoms' orbitals, made orthogonal by Löwdin's method, and our own script averages over energy, so counts and shares are approximate.", "A shell's centre is the mean energy of the middle 80% of its filled states, over all its element's atoms, and its marks are the means around their 10% and 90% points. Its count includes its share of the bonds, so a formally empty shell has one too.", "Energies are from the Fermi level, and states are counted down to −12 eV, or −17 for La 5d, Ge 4s, Ge 4p and P 3p. A shell may have gaps between its marks, so its centre is a mean and needn't be a level. Weight in a distant band can pull a mark far out, and the centre too.", "Densities of states are of both spins, and are converged to about 5%, except beside narrow peaks and in dips. Those at the Fermi level are averaged over about 0.1 eV, so beside a steep edge they take in its tail.", "The rest of the states lies in shells that aren't named, such as most elements' outer s, or in no orbital, as between the atoms. Most metals' empty p shells aren't projected on, so their neighbours' counts and shares take in part of that weight.", "The d shell of La is wide enough to take in part of the neighbours' states, so its weight in the filled states and at the Fermi level can be too high.", "The f shell of La is empty in the free atom, so its count is mixed in from other states, and its weight in the filled states and at the Fermi level depends much on the projection."], "caution": "The crystal's structure or ground state is in some doubt; see the notes after the results.", "values": {"filled_shells": {"La 5d": {"electrons_per_atom": 2.1, "centre_eV": null, "lower_mark_eV": null, "upper_mark_eV": -0.2}, "La 4f": {"electrons_per_atom": 0.2, "centre_eV": -1.87, "lower_mark_eV": -4.8, "upper_mark_eV": -0.1}, "Ge 4s": {"electrons_per_atom": 1.3, "centre_eV": -7.85, "lower_mark_eV": -7.9, "upper_mark_eV": -7.4}, "Ge 4p": {"electrons_per_atom": 2.9, "centre_eV": -1.58, "lower_mark_eV": -3.0, "upper_mark_eV": -1.2}, "P 3p": {"electrons_per_atom": 3.7, "centre_eV": -2.77, "lower_mark_eV": -3.7, "upper_mark_eV": -1.9}}, "states_at_the_fermi_level_per_eV_per_atom": 0.95, "mean_states_per_eV_per_atom_in_ranges_from_the_fermi_level": {"−1.5 to 0 eV": 0.43, "−0.3 to 0 eV": 0.94, "0 to 0.3 eV": 0.86, "0 to 1.5 eV": 0.86}, "shares_at_the_fermi_level_percent": {"La 5d": 79, "La 4f": 8, "P 3p": 5, "Ge 4p": 2, "the rest": 6}, "states_at_the_fermi_level_per_eV_per_atom_of_its_element": {"La 5d": 1.31, "La 4f": 0.14, "Ge 4s": 0.012, "Ge 4p": 0.26, "P 3p": 0.14}}, "structure": {"cell": {"a": 9.056, "c": 9.02}, "sites": [["La", "8g", 0.0611, 0.3252, 0.9387], ["La", "8g", 0.0684, 0.1852, 0.3087], ["Ge", "2a", 0, 0, 0], ["P", "2c", 0, 0.5, 0.25], ["P", "8g", 0.128, 0.2452, 0.6255]], "relaxed_in": "r²SCAN+rVV10", "starting_structure": "a calculated one from the Alexandria database"}, "ground_state": {"method": "r²SCAN+rVV10", "program": "our DFT code", "energy_above_hull_meV_per_atom": 22, "magnetic_order": "ferromagnetic", "kind_of_order_is_decided_in_this_method": false}, "notes_on_the_results": {"notes": ["Part of La 5d lies far down, among the s bands, which pull its lower mark down to −7.4 eV, and can pull its centre too, which comes out at −2.36 eV, so neither is given as a value.", "Within 1.5 eV of the Fermi level the density of states, per eV and atom and averaged over about 0.1 eV, is highest (1.44) at +1.30 eV. Within 1.5 eV of the Fermi level it is lowest (0.003) at −0.85 eV.", "The remaining notes are on the crystal's structure and ground state.", "DFT often gives a metal weak moments that the real one lacks, so this one's may not be real."]}, "run_times": {"this_property": ["Our DFT code, r²SCAN+rVV10 single point with density of states, 2 runs (14 atoms, 11×11×11 k-mesh for the density of states, spin-polarised): 3.9 min (6×6×6 k-mesh) and 7.5 min (9×9×9 k-mesh) on 16 vCPUs (AMD EPYC)."]}}